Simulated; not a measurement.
{"material": "amorphous N₃₈Si₃₂H₃₀ at 2.261 g/cm³", "nominal_atomic_percent": {"H": 30.0, "N": 38.0, "Si": 32.0}, "how_its_cells_were_made": "Learned potentials (NEPs) cooled 6 melts of about 126 atoms (starting temperature 4000 K) at 8.7 to 8.8 K/ps, at the stated density. Of several coolings of each, the amorphous one of lowest energy was annealed by the learned potential PET-MAD. The amorphous ones were 6 from the NEP fitted to PBEsol. VASP, in r²SCAN+rVV10 without spin, then relaxed each glass's atoms at 0 K. Springs hindered gas molecules from forming while it was hot. The density is an input. So fast a quench leaves far more dangling bonds than a real film has, and the composition may really crystallise or unmix.", "cell": "Number 2 of 6. One cell's values scatter about the glass's.", "atoms_in_the_cell": {"H": 38, "N": 48, "Si": 41}, "structure": {"method": "A learned potential's quench, last relaxed in r²SCAN+rVV10 by our DFT code.", "cubic_cell_side_angstrom": 11.1, "positions_angstrom": {"H": [[4.75, 3.32, 9.12], [4.14, 1.71, 10.78], [5.1, 7.39, 6.13], [7.05, 0.81, 8.05], [5.62, 1.67, 1.39], [7.21, 7.12, 8.62], [9.98, 10.51, 2.7], [7.77, 8.65, 9.06], [0.2, 9.93, 8.74], [2.24, 0.09, 10.71], [5.32, 4.59, 7.84], [1.21, 0.7, 7.84], [2.24, 6.48, 6.31], [7.58, 10.91, 1.15], [4.44, 8.67, 9.75], [2.02, 1.84, 0.87], [9.81, 2.24, 7.91], [10.85, 5.84, 4.4], [4.2, 0.02, 1.2], [7.07, 1.55, 10.55], [3.17, 9.21, 5.28], [9.88, 1.68, 11.04], [0.19, 7.51, 7.08], [1.76, 10.07, 2.05], [1.28, 2.91, 3.35], [1.75, 7.85, 4.42], [3.63, 3.63, 1.01], [0.14, 9.65, 0.03], [10.22, 8.11, 4.19], [2.03, 4.66, 5.09], [1.52, 0.46, 5.34], [0.44, 9.74, 4.2], [0.49, 9.72, 6.56], [10.75, 1.21, 2.15], [5.86, 10.1, 10.12], [3.69, 0.94, 3.37], [0.23, 2.53, 5.7], [2.78, 2.66, 4.8]], "N": [[10.64, 3.63, 9.49], [9.85, 7.34, 3.64], [2.58, 5.13, 2.73], [5.37, 5.51, 2.07], [3.24, 9.87, 7.72], [7.79, 3.83, 9.11], [4.02, 7.44, 3.16], [4.58, 4.88, 4.75], [6.82, 6.42, 8.0], [7.48, 9.63, 5.24], [7.82, 6.91, 5.58], [6.57, 1.61, 7.65], [3.27, 6.25, 0.2], [2.97, 4.06, 7.12], [8.2, 5.32, 3.1], [7.19, 7.93, 2.98], [10.97, 4.91, 4.0], [5.03, 10.98, 5.91], [7.65, 8.24, 10.02], [2.36, 3.27, 9.75], [3.77, 6.39, 8.55], [1.19, 7.33, 1.97], [5.26, 9.92, 3.31], [9.96, 0.36, 5.36], [3.68, 1.5, 7.76], [8.14, 1.63, 1.89], [7.06, 3.82, 0.81], [2.68, 10.89, 9.86], [5.04, 2.72, 5.84], [9.96, 3.69, 1.72], [7.25, 4.22, 6.33], [9.15, 2.78, 4.22], [2.55, 9.73, 2.58], [9.19, 2.49, 7.13], [7.35, 9.93, 1.11], [5.4, 8.34, 6.31], [1.31, 5.77, 8.76], [6.52, 3.33, 3.52], [5.47, 8.04, 0.86], [9.48, 5.65, 7.76], [8.92, 5.59, 10.67], [0.85, 5.07, 0.28], [9.41, 8.03, 1.1], [9.2, 10.03, 3.14], [1.96, 8.26, 9.77], [5.83, 5.67, 10.34], [10.41, 7.63, 9.59], [7.29, 0.76, 4.39]], "Si": [[6.16, 10.58, 4.67], [0.39, 8.97, 9.84], [10.28, 5.11, 0.83], [3.92, 10.77, 2.62], [6.03, 3.87, 5.11], [3.21, 9.35, 9.35], [7.26, 4.71, 10.5], [0.37, 10.61, 5.39], [8.32, 8.97, 2.12], [5.4, 5.79, 8.65], [9.04, 7.45, 10.62], [9.92, 2.09, 5.62], [2.58, 0.3, 8.21], [3.47, 3.05, 8.45], [1.97, 5.93, 1.3], [4.99, 6.39, 0.58], [2.37, 8.1, 3.1], [6.9, 2.1, 0.8], [3.61, 3.61, 5.56], [10.8, 6.68, 8.2], [10.53, 7.1, 2.06], [8.19, 6.87, 3.92], [0.99, 4.29, 9.83], [7.72, 2.09, 3.51], [7.24, 8.48, 6.52], [9.35, 4.55, 9.1], [7.6, 2.98, 7.55], [5.52, 8.32, 2.64], [4.14, 5.71, 3.29], [3.06, 2.61, 0.12], [9.75, 2.01, 1.38], [7.91, 5.78, 6.83], [9.56, 4.21, 3.34], [2.6, 5.67, 7.49], [2.61, 6.71, 9.77], [4.18, 9.52, 6.32], [6.5, 9.1, 11.0], [8.61, 10.71, 4.6], [6.78, 4.57, 2.36], [1.45, 4.32, 3.76], [5.12, 1.33, 6.79]]}}, "density": {"method": "It's an input.", "g_per_cm3": 2.26}, "pressure": {"method": "The static pressure at that density, in r²SCAN+rVV10 by our DFT code.", "known_error": "It was within 1.5 GPa of VASP's in 19 films. It depends on the quench, and isn't a prediction of a deposited film's stress.", "gpa": 0.9}, "thermal_conductivity": {"method": "Calculated by the harmonic theory of Allen and Feldman, in r²SCAN+rVV10 without spin, by our plane-wave PAW DFT code. That relaxed the cell's atoms again at its volume, to 0.003 eV/Å, and found its force constants by perturbation theory, at 500 eV and the k-point (¼, ¼, ¼). They were interpolated to 4×4×4 wavevectors, with the long-ranged forces of the Born charges. A mode's diffusivity sums its couplings to the others by the heat flux, and we gave that sum's delta function a Gaussian's standard deviation of 1.8 meV, which is four spacings of the lower half of the modes. The modes have Bose–Einstein statistics, and the structure is frozen at every temperature. Anharmonicity, the long free paths of sound waves, any electrons' heat and a film's interfaces are left out.", "known_error": "It failed its check, and can read far too low. For 17 films of silicon nitride, silicon and carbon at room temperature, it gave a median 0.7 of the measured value, and 0.4 to 1.0 for eight in ten. It told them apart no better than one constant does. Hydrogenated silicon came out at a third of the measured value, and a bulk diamond-like carbon at under a tenth. Three carbon films read 0.8 to 1.5 at room temperature, and 0.4 to 0.9 at 100 K.", "at_300_k_w_per_m_k": 0.779, "along_x_y_and_z_at_300_k_w_per_m_k": [0.864, 0.722, 0.751], "by_temperature_w_per_m_k": {"100 K": 0.315, "150 K": 0.48, "200 K": 0.606, "250 K": 0.703, "300 K": 0.779, "400 K": 0.885, "500 K": 0.951, "600 K": 0.995}}, "dielectric_response": {"method": "Perturbation theory in r²SCAN+rVV10 by our DFT code, on a shifted 2×2×2 mesh, with the ions' part from the harmonic modes at Γ. One soft mode can dominate that part in a cell.", "known_error": "These weren't checked against measurements, and defect levels in a quenched cell's gap can inflate them. In 16 cells the electronic constant was a median 7% above that of a method in VASP, and the static one 11%.", "electronic_dielectric_constant": 3.55, "static_dielectric_constant": 6.4, "mean_born_charges_e": {"H": -0.19, "N": -2.28, "Si": 2.85}}, "run_times": ["r²SCAN+rVV10 relaxation, perturbation theory with a field and Allen–Feldman sums in our DFT code (127 atoms): 776 s on 16 vCPUs (AMD EPYC)."]}